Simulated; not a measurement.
{"formula": "DyTiSi", "space_group": "P4/nmm", "property": "plasma frequency and Fermi velocity", "method": {"name": "r²SCAN", "program": "Our DFT code and BoltzTraP2 26.3.1", "known_error": "In our tests on 28 metals, its plasma frequencies missed the measured ones by 13% in the median and were mostly too high, most of all in the magnets Fe and FeSn, at 1.7 and 2.6 times the measured."}, "notes": ["BoltzTraP2 interpolated the bands from 306 irreducible k-points. The sums over the Fermi surface are at 300 K, without spin–orbit coupling. The plasma frequency is Drude's, unscreened. All electrons are taken to have one mean free path λ, which isn't calculated. Correlations that make electrons heavier are left out.", "These are the figures of the magnetic order that is given, and can change much with that order.", "The remaining notes are on the crystal's structure and ground state.", "Dy is calculated as trivalent, with its 4f electrons held in the core, so their moment and levels are left out. Its PAW file is pslibrary's, regenerated with an added f projector that was set by agreement with VASP.", "r²SCAN can give a metal moments that are too large, or that the real one lacks, and can choose the wrong order."], "caution": "The crystal's structure or ground state is in some doubt; see the notes after the results.", "values": {"plasma_frequency_eV": 2.45, "rms_fermi_velocity_1e5_m_per_s": 3.43, "resistivity_times_mean_free_path_1e-16_ohm_m2": 29.4, "lowest_plasma_frequency_eV": 0.47, "highest_plasma_frequency_eV": 2.99, "resistivity_times_mean_free_path_along_best_axis_1e-16_ohm_m2": 20.1, "resistivity_times_mean_free_path_along_worst_axis_1e-16_ohm_m2": 432, "spin_polarisation_of_current_percent": 10}, "structure": {"origin_choice": 2, "cell": {"a": 4.01, "c": 7.658}, "sites": [["Dy", "2c", 0.25, 0.25, 0.3486], ["Ti", "2a", 0.75, 0.25, 0], ["Si", "2c", 0.25, 0.25, 0.7635]], "relaxed_in": "r²SCAN", "starting_structure": "a calculated one from the Materials Project"}, "ground_state": {"method": "r²SCAN", "program": "our DFT code", "energy_above_hull_meV_per_atom": 0, "magnetic_order_without_4f_moments": "ferrimagnetic", "kind_of_order_is_decided_in_this_method": false}, "notes_on_the_results": {"notes": ["The plasma frequency is 2.99 eV in the ab plane and 0.47 along c, with a root mean square of 2.45.", "The resistivity times λ is 20.1 × 10⁻¹⁶ Ω m² in the ab plane and 432 along c, with a harmonic mean of 29.4.", "The mean plasma frequency is 1.82 eV for the majority spin and 1.64 eV for the minority spin, which add in squares. In these sums the two spins have 0.24 and 0.16 states per eV and atom, with root-mean-square velocities of 3.27 and 3.66 × 10⁵ m/s. With one relaxation time, the current's spin polarisation is 10%, in favour of the majority spin.", "The remaining notes are on the crystal's structure and ground state.", "The magnetic order is undecided, since the lowest states are too close to rank with confidence."]}, "run_times": {"this_property": ["Our DFT code, r²SCAN single point with band energies, 7 runs (24 atoms, 196 k-points, spin-polarised): from 57 s (bands at 28 k-points) to 3.5 min (bands at 306 k-points) on 16 vCPUs (AMD EPYC), summing to 15 min.", "BoltzTraP2, band interpolation and Boltzmann transport, 4 runs (24 atoms, 34 bands): from 5 s (28 irreducible k-points) to 15 s (306 irreducible k-points) on 4 vCPUs (AMD EPYC), summing to 38 s.", "Together these used 4.0 vCPU-hours."]}}